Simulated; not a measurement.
{"formula": "Ba2PdIrO6", "space_group": "I4/m", "property": "magnetic ground state among collinear orders", "method": {"name": "r²SCAN", "program": "dft", "known_error": "On insulators without a U in our tests, it told rightly whether a magnet has a net moment or is an antiferromagnet in 124 of 135, missed measured ordered moments by 0.4 μB on average, and gave an order to 9 of 22 that really have none. Its competing phases and elements may have used any of our builds. Put on one zero, their energies agreed within 0.13 meV per atom in nine of ten, but about one magnetic run in fifty ended in another state."}, "notes": ["The moments are spins alone, and a site's is that within a sphere whose radius is about 0.4 of its atom's shortest bond. That holds only a third to three quarters of a 4d or 5d ion's spin.", "A label such as O1 counts that element's sites, in the structure's order.", "The values with spin–orbit coupling rest on a further run, with no atom moved and the spins started along c. All the others leave it out.", "The magnetic orders were compared without spin–orbit coupling, which is strong on Ir, and can change which is lowest."], "caution": "Some of these results are doubtful; see the notes after them.", "values": {"magnetic_order": "antiferromagnetic", "kind_of_order_is_decided_in_this_method": true, "net_moment_μB_per_formula_unit": 0.0, "site_moments_μB": {"Ir": [1.02, -1.02], "O1": [0.17, -0.17], "O2": [0.17, -0.17]}, "with_spin_orbit": {"sizes_of_spin_moments_μB": {"Ir": 0.91, "O": 0.15}}, "without_it_on_the_same_k_points": {"sizes_of_spin_moments_μB": {"Ir": 1.02, "O": 0.17}}, "list_of_orders": [{"order": "the ground state's order (spins opposed in all of the Ir–Ir pairs at 5.46 Å and half at 6.12 Å)", "energy_meV_per_magnetic_atom": -16.1}, {"order": "parallel spins", "energy_meV_per_magnetic_atom": 0}, {"order": "spins opposed in none of the Ir–Ir pairs at 5.46 Å and all at 6.12 Å", "energy_meV_per_magnetic_atom": 1.6}, {"order": "no moments", "energy_meV_per_magnetic_atom": 341}]}, "structure": {"cell": {"a": 5.454, "c": 9.514}, "sites": [["Ba", "4d", 0, 0.5, 0.25], ["Pd", "2a", 0, 0, 0], ["Ir", "2b", 0, 0, 0.5], ["O", "4e", 0, 0, 0.2956], ["O", "8h", 0.1957, 0.3161, 0]], "relaxed_in": "r²SCAN", "starting_structure": "a calculated one from the Alexandria database"}, "ground_state": {"method": "r²SCAN", "program": "dft", "energy_above_hull_meV_per_atom": 52}, "notes_on_the_results": {"notes": ["By their coarse meshes of k-points, the list's energies can be several meV off.", "Spins are opposed in all of the Ir–Ir pairs at 5.45 Å and in half at 6.12 Å. The spins form alternating (110) layers, 3.9 Å apart.", "This is the lowest state found from seven collinear starts. The list's distances and energies, per Ir, are from rougher runs with fewer k-points, on the structure relaxed from parallel spins. With the two compared states relaxed and with the full k-points, this state lies 13.8 meV per Ir below parallel spins.", "Without a U, the gap in r²SCAN of a compound with moments on an open d shell can be several times too narrow."]}}